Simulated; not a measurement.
{"material": "amorphous Al₂Mg₂O₅ on monolayer MoSe₂", "family": "amorphous insulators on monolayer channels", "design": {"channel": "MoSe2", "host": "Mg", "guest": "Al", "share": 0.5, "nitrogen": 0}, "what": "one cell of amorphous Al₂Mg₂O₅", "formula": "Al28Mg28O70", "method": "Quenched from the melt with the learned potential PET-MAD, which also gave the vibrations, and relaxed with its cell in r²SCAN (our DFT code). The gap with vibrations is from one snapshot, so its difference from the gap at rest is noisy. A gap is at Γ. It passes over one filled level for every 20 anions, and up to as many empty ones that are spread over fewer than ten atoms. The optical permittivity is from r²SCAN in VASP.", "check_against_measurements": {"summary": "This method failed its check, against 20 barriers for holes by photoemission on MoS₂ and WS₂ of one or more layers. A change of insulator was 1.31 eV off (root mean square), where 0.5 was allowed and predicting no change gives 1.28. The values were 1.0 eV off, and the worst, one each of TiO₂ and ZnO, 2.5 eV. Three changes of channel on silica were 0.95 eV off, against 0.57. Six conduction edges by internal photoemission were from 0.4 eV too low to 1.4 eV too high. These figures are from before hydrogen was tethered to the anions in the melt. The channel's gap, which the barrier for electrons subtracts, is unchecked, as are the density, the permittivity and the bonds.", "properties": {}}, "caveats": ["By our own rule, a cell is partly crystallised if its cations' strongest Bragg peak is over half a perfect crystal's. Glassy ones have 0.15 to 0.4 of it, and some lie between.", "The hybrid's gaps of these glasses can miss those of real films by about 2 eV either way. Silica's is 9.9 eV against a measured 8.9 (Afanas'ev and Stesmans, 2000)."], "quench_ps": 14.7, "partly_crystallised": false, "density_g_cm3": 2.804, "optical_permittivity_zz": 2.65, "gap_ev": {"r2scan": 3.911, "hse06": 4.979, "dielectric_dependent_pbe0": 6.955, "dielectric_dependent_pbe0_with_vibrations": 6.565}, "cations": {"Al": {"anions_around": 4.107, "median_bond_angstrom": 1.77}, "Mg": {"anions_around": 4.643, "median_bond_angstrom": 2.029}}, "largest_force_left_ev_angstrom": 0.03, "structure_from_learned_potential": {"lattice_angstrom": [[11.466, 0.0, 0.0], [0.0, 11.466, 0.0], [0.0, 0.0, 11.466]], "sites_fractional": [["O", 0.3657, 0.0358, 0.9781], ["Mg", 0.3075, 0.4887, 0.851], ["O", 0.4696, 0.4716, 0.9101], ["Al", 0.8677, 0.0816, 0.7422], ["O", 0.7685, 0.1913, 0.7019], ["O", 0.9174, 0.6797, 0.8644], ["O", 0.1411, 0.6561, 0.4823], ["O", 0.6153, 0.5985, 0.5273], ["Al", 0.8922, 0.9456, 0.5671], ["Al", 0.7301, 0.0184, 0.3371], ["O", 0.8079, 0.2693, 0.067], ["O", 0.5691, 0.6328, 0.7662], ["O", 0.8699, 0.514, 0.1015], ["O", 0.5296, 0.8991, 0.0833], ["Mg", 0.8602, 0.2182, 0.2281], ["O", 0.0776, 0.2884, 0.0222], ["Al", 0.7121, 0.5086, 0.1129], ["O", 0.3957, 0.5143, 0.3915], ["Al", 0.8544, 0.93, 0.1082], ["Al", 0.8354, 0.1325, 0.0063], ["Al", 0.2141, 0.0007, 0.962], ["Mg", 0.5889, 0.9855, 0.5281], ["Mg", 0.491, 0.6489, 0.4331], ["Mg", 0.4198, 0.7537, 0.1389], ["Al", 0.5419, 0.6075, 0.9159], ["Al", 0.2268, 0.3272, 0.0492], ["O", 0.433, 0.7101, 0.9632], ["Al", 0.3178, 0.1005, 0.4858], ["Mg", 0.9688, 0.646, 0.5318], ["Al", 0.7061, 0.7166, 0.5486], ["O", 0.7368, 0.8042, 0.0991], ["O", 0.6052, 0.4005, 0.1023], ["O", 0.825, 0.9257, 0.2618], ["O", 0.1606, 0.0819, 0.841], ["Al", 0.353, 0.8539, 0.5983], ["O", 0.6754, 0.5973, 0.9937], ["O", 0.5357, 0.2171, 0.9912], ["O", 0.2432, 0.6463, 0.8132], ["O", 0.616, 0.8318, 0.6093], ["Al", 0.4149, 0.1681, 0.9154], ["Mg", 0.1919, 0.6328, 0.6515], ["O", 0.2126, 0.1148, 0.5918], ["O", 0.0389, 0.5358, 0.6516], ["O", 0.9225, 0.0782, 0.1215], ["Al", 0.8231, 0.406, 0.5136], ["Al", 0.3711, 0.2194, 0.2897], ["Mg", 0.2655, 0.6268, 0.369], ["Mg", 0.8364, 0.6952, 0.0137], ["O", 0.95, 0.8406, 0.0349], ["Mg", 0.9027, 0.5471, 0.7541], ["O", 0.1148, 0.8886, 0.3209], ["O", 0.745, 0.0097, 0.0096], ["O", 0.3473, 0.9062, 0.2115], ["Mg", 0.9257, 0.379, 0.0117], ["O", 0.6566, 0.8308, 0.8575], ["Mg", 0.5953, 0.2287, 0.1696], ["O", 0.2517, 0.2993, 0.2108], ["O", 0.5985, 0.9444, 0.3578], ["Mg", 0.2602, 0.2006, 0.7416], ["Mg", 0.6068, 0.4955, 0.6606], ["O", 0.0762, 0.634, 0.0701], ["Mg", 0.068, 0.1598, 0.1404], ["Al", 0.9889, 0.5772, 0.1808], ["Mg", 0.767, 0.1888, 0.5227], ["O", 0.2507, 0.4729, 0.0201], ["O", 0.8261, 0.689, 0.6398], ["O", 0.5127, 0.7289, 0.2824], ["O", 0.1111, 0.2897, 0.7047], ["Al", 0.6526, 0.8864, 0.9995], ["O", 0.4077, 0.9774, 0.5191], ["O", 0.4112, 0.825, 0.7423], ["O", 0.3817, 0.2363, 0.4521], ["O", 0.5942, 0.1536, 0.539], ["O", 0.2033, 0.8575, 0.6287], ["O", 0.7485, 0.7449, 0.4037], ["Mg", 0.8151, 0.7869, 0.7793], ["O", 0.9133, 0.1333, 0.8755], ["O", 0.6448, 0.3473, 0.8209], ["O", 0.5102, 0.3094, 0.3058], ["Al", 0.203, 0.5694, 0.1239], ["Al", 0.5545, 0.2845, 0.4605], ["O", 0.8304, 0.9375, 0.7102], ["O", 0.1732, 0.0344, 0.1087], ["Al", 0.5671, 0.3616, 0.9539], ["O", 0.7018, 0.3377, 0.4515], ["O", 0.8744, 0.5288, 0.4422], ["O", 0.9164, 0.6738, 0.2679], ["O", 0.7815, 0.4446, 0.6605], ["Mg", 0.5624, 0.2339, 0.6943], ["Al", 0.4275, 0.0029, 0.1172], ["Al", 0.7948, 0.612, 0.3446], ["O", 0.2653, 0.0897, 0.3389], ["Mg", 0.1355, 0.9984, 0.6925], ["Al", 0.2126, 0.9733, 0.2461], ["Al", 0.1277, 0.4155, 0.6173], ["Al", 0.1273, 0.3541, 0.3122], ["O", 0.9091, 0.3814, 0.8451], ["O", 0.5114, 0.3678, 0.5909], ["O", 0.6856, 0.5503, 0.2575], ["Mg", 0.9503, 0.832, 0.3256], ["Al", 0.3239, 0.763, 0.8645], ["O", 0.3651, 0.7584, 0.4767], ["O", 0.4265, 0.1653, 0.7645], ["Al", 0.5621, 0.7844, 0.7457], ["O", 0.2965, 0.2681, 0.9261], ["O", 0.9673, 0.8336, 0.5004], ["Mg", 0.0622, 0.7511, 0.9471], ["Mg", 0.0591, 0.2046, 0.5545], ["O", 0.1529, 0.3604, 0.4676], ["Al", 0.7872, 0.3323, 0.767], ["Mg", 0.0489, 0.2382, 0.8555], ["O", 0.2115, 0.8511, 0.926], ["O", 0.9831, 0.0621, 0.6305], ["Mg", 0.6628, 0.8057, 0.2598], ["Mg", 0.3564, 0.4048, 0.5201], ["O", 0.7892, 0.0216, 0.4819], ["O", 0.2947, 0.6541, 0.2015], ["Mg", 0.4416, 0.8732, 0.3568], ["Mg", 0.1371, 0.8238, 0.4754], ["Mg", 0.5226, 0.4735, 0.2707], ["O", 0.2688, 0.466, 0.6582], ["O", 0.7163, 0.1543, 0.2759], ["O", 0.1091, 0.4934, 0.2391], ["O", 0.4499, 0.1297, 0.1929], ["O", 0.0176, 0.2585, 0.2704], ["O", 0.9142, 0.284, 0.5226]]}, "structure_after_r2scan": {"lattice_angstrom": [[11.756, 0.179, -0.217], [0.179, 11.756, -0.029], [-0.217, -0.029, 10.959]], "sites_fractional": [["O", 0.367, 0.0339, 0.9702], ["Mg", 0.3103, 0.4838, 0.8539], ["O", 0.4724, 0.4679, 0.9099], ["Al", 0.8773, 0.0856, 0.735], ["O", 0.7875, 0.2001, 0.6898], ["O", 0.9108, 0.6927, 0.8733], ["O", 0.1425, 0.6599, 0.4886], ["O", 0.6162, 0.5878, 0.5118], ["Al", 0.8949, 0.9441, 0.558], ["Al", 0.7251, 0.0152, 0.3374], ["O", 0.834, 0.2666, 0.0884], ["O", 0.5657, 0.6306, 0.7646], ["O", 0.8675, 0.515, 0.1021], ["O", 0.5532, 0.917, 0.0878], ["Mg", 0.8722, 0.2199, 0.2673], ["O", 0.08, 0.2858, 0.0271], ["Al", 0.7129, 0.4925, 0.1144], ["O", 0.396, 0.5273, 0.4206], ["Al", 0.8571, 0.9316, 0.1127], ["Al", 0.8451, 0.1339, 0.0173], ["Al", 0.2186, 0.9999, 0.9542], ["Mg", 0.5921, 0.9868, 0.5329], ["Mg", 0.4827, 0.6657, 0.4423], ["Mg", 0.404, 0.7425, 0.1479], ["Al", 0.5354, 0.6022, 0.9189], ["Al", 0.2244, 0.3238, 0.0485], ["O", 0.4355, 0.7091, 0.9709], ["Al", 0.3188, 0.103, 0.488], ["Mg", 0.9704, 0.6488, 0.5197], ["Al", 0.7021, 0.7069, 0.5387], ["O", 0.7489, 0.8073, 0.0848], ["O", 0.6299, 0.3767, 0.093], ["O", 0.8193, 0.9236, 0.2671], ["O", 0.1587, 0.0861, 0.8348], ["Al", 0.3483, 0.8648, 0.6006], ["O", 0.6685, 0.5889, 0.9986], ["O", 0.5317, 0.2144, 0.9724], ["O", 0.2603, 0.643, 0.8109], ["O", 0.6052, 0.8168, 0.5958], ["Al", 0.4064, 0.1659, 0.9079], ["Mg", 0.1879, 0.6178, 0.6572], ["O", 0.2031, 0.1265, 0.5765], ["O", 0.0369, 0.5368, 0.654], ["O", 0.9265, 0.0711, 0.1378], ["Al", 0.8098, 0.4056, 0.4994], ["Al", 0.3735, 0.2194, 0.2867], ["Mg", 0.2688, 0.6354, 0.3801], ["Mg", 0.8146, 0.6743, 0.0098], ["O", 0.9745, 0.8432, 0.0953], ["Mg", 0.8991, 0.5531, 0.7517], ["O", 0.1315, 0.8922, 0.3195], ["O", 0.7585, 0.0122, 0.0024], ["O", 0.3542, 0.9076, 0.1988], ["Mg", 0.9317, 0.3757, 0.0222], ["O", 0.6569, 0.8377, 0.8445], ["Mg", 0.5945, 0.2319, 0.1813], ["O", 0.2548, 0.3, 0.2128], ["O", 0.5938, 0.9519, 0.3535], ["Mg", 0.2466, 0.2104, 0.7336], ["Mg", 0.6068, 0.4898, 0.6581], ["O", 0.0729, 0.6254, 0.0653], ["Mg", 0.0659, 0.153, 0.1415], ["Al", 0.9895, 0.5742, 0.1792], ["Mg", 0.752, 0.1887, 0.5057], ["O", 0.2474, 0.4655, 0.0185], ["O", 0.8225, 0.6871, 0.6362], ["O", 0.5105, 0.739, 0.2867], ["O", 0.0876, 0.2863, 0.6944], ["Al", 0.6621, 0.8976, 0.9905], ["O", 0.4107, 0.9826, 0.527], ["O", 0.4117, 0.8239, 0.7457], ["O", 0.3791, 0.2357, 0.4563], ["O", 0.5909, 0.1556, 0.5467], ["O", 0.205, 0.8778, 0.6294], ["O", 0.7405, 0.7399, 0.3922], ["Mg", 0.8134, 0.795, 0.7728], ["O", 0.9184, 0.1345, 0.8798], ["O", 0.6487, 0.3453, 0.8133], ["O", 0.5015, 0.3152, 0.3094], ["Al", 0.1982, 0.5608, 0.124], ["Al", 0.5368, 0.2788, 0.4685], ["O", 0.8514, 0.9399, 0.7139], ["O", 0.1749, 0.0371, 0.1013], ["Al", 0.5693, 0.3543, 0.9474], ["O", 0.6752, 0.3525, 0.4524], ["O", 0.8704, 0.5256, 0.4407], ["O", 0.9283, 0.6699, 0.2772], ["O", 0.783, 0.4441, 0.6545], ["Mg", 0.5498, 0.2357, 0.7039], ["Al", 0.4377, 0.004, 0.1146], ["Al", 0.8011, 0.616, 0.3355], ["O", 0.28, 0.0871, 0.3312], ["Mg", 0.1312, 0.0151, 0.6768], ["Al", 0.2221, 0.9738, 0.2404], ["Al", 0.1183, 0.4122, 0.6218], ["Al", 0.1344, 0.3483, 0.3097], ["O", 0.9058, 0.3864, 0.8502], ["O", 0.5024, 0.369, 0.5982], ["O", 0.6932, 0.5403, 0.261], ["Mg", 0.9742, 0.8339, 0.2873], ["Al", 0.3245, 0.763, 0.8658], ["O", 0.3565, 0.7721, 0.4736], ["O", 0.4104, 0.1675, 0.7496], ["Al", 0.5579, 0.7784, 0.7414], ["O", 0.2904, 0.2645, 0.9221], ["O", 0.9687, 0.8337, 0.4887], ["Mg", 0.0529, 0.7629, 0.9704], ["Mg", 0.0461, 0.2094, 0.5197], ["O", 0.1517, 0.3678, 0.4692], ["Al", 0.7902, 0.3342, 0.7644], ["Mg", 0.045, 0.2361, 0.8555], ["O", 0.2126, 0.8503, 0.9273], ["O", 0.9791, 0.0669, 0.6102], ["Mg", 0.6529, 0.8143, 0.2475], ["Mg", 0.3474, 0.4065, 0.5288], ["O", 0.7742, 0.0161, 0.4929], ["O", 0.2818, 0.6512, 0.2049], ["Mg", 0.4427, 0.8826, 0.3589], ["Mg", 0.1363, 0.8249, 0.4785], ["Mg", 0.5702, 0.4713, 0.36], ["O", 0.2575, 0.4475, 0.6757], ["O", 0.7212, 0.1573, 0.2946], ["O", 0.104, 0.4801, 0.2313], ["O", 0.4553, 0.1333, 0.1885], ["O", 0.0402, 0.2377, 0.2918], ["O", 0.8893, 0.2779, 0.468]]}, "run_times": ["r²SCAN and HSE06 on the channel in our DFT code, 2 runs (3 to 12 atoms): 10 to 58 s each on 16 vCPUs (AMD EPYC).", "melt, quench and vibrations of the glass with PET-MAD, 6 runs (126 atoms): 1,269 to 2,663 s each on 4 vCPUs (AMD EPYC, Intel Xeon).", "r²SCAN relaxation of the glass in our DFT code, 6 runs (126 atoms): 90 to 244 s each on 16 vCPUs (AMD EPYC, Intel Xeon).", "levels of the glass in our DFT code, once with HSE06 and twice with dielectric-dependent PBE0, 6 runs (126 atoms): 185 to 324 s each on 16 vCPUs (AMD EPYC).", "melt and quench of the film with PET-MAD, 16 runs (165 atoms): 1,434 to 2,857 s each on 4 vCPUs (AMD EPYC, Intel Xeon).", "relaxation of the sheet on the film with PET-MAD and D3, 16 runs (201 atoms): 438 to 733 s each on 4 vCPUs (AMD EPYC, Intel Xeon).", "r²SCAN+rVV10 relaxation of the stack in our DFT code, 16 runs (201 atoms): 74 to 218 s each on 16 vCPUs (AMD EPYC, Intel Xeon)."]}